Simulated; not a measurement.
{"formula": "W2Rh3Zn", "space_group": "P4/mmm", "property": "orbital make-up of the electronic states", "method": {"name": "r²SCAN, with Löwdin's projections of the states", "program": "our DFT code", "known_error": "In our tests on 61 crystals, our DFT code and VASP agreed within 0.05 eV on a centre and 1 point on a share nine times in ten, but another choice of orbitals often changes a share by 10 to 60% of itself, and typically moves a centre by 0.1 eV, or by 0.3 for an early metal's d and 0.7 for a metal's p."}, "notes": ["Our DFT code projects the states on free atoms' orbitals, made orthogonal by Löwdin's method, and our own script averages over energy, so counts and shares are approximate.", "A shell's centre is the mean energy of the middle 80% of its filled states, over all its element's atoms, and its marks are the means around their 10% and 90% points. Its count includes its share of the bonds, so a formally empty shell has one too.", "In our tests against measurement (in arXiv:1505.05245 and arXiv:2007.11150), r²SCAN put the d states of Zn and Cd 1.6 to 3.2 eV too high.", "Energies are from the Fermi level, and states are counted down to −12 eV, or −17 for W 5d and Zn 3d. A shell may have gaps between its marks, so its centre is a mean and needn't be a level. Weight in a distant band can pull a mark far out, and the centre too.", "Densities of states are of both spins, and are converged to about 5%, except beside narrow peaks and in dips. Those at the Fermi level are averaged over about 0.1 eV, so beside a steep edge they take in its tail.", "The rest of the states lies in shells that aren't named, such as most elements' outer s, or in no orbital, as between the atoms. Most metals' empty p shells aren't projected on, so their neighbours' counts and shares take in part of that weight.", "These states are calculated without spin–orbit coupling, which would split W 5d."], "values": {"filled_shells": {"W 5d": {"electrons_per_atom": 4.8, "centre_eV": -2.99, "lower_mark_eV": -5.5, "upper_mark_eV": -0.6}, "Rh 4d": {"electrons_per_atom": 8.3, "centre_eV": -3.0, "lower_mark_eV": -5.3, "upper_mark_eV": -1.0}, "Zn 3d": {"electrons_per_atom": 10.0, "centre_eV": -7.11, "lower_mark_eV": -7.5, "upper_mark_eV": -6.1}}, "states_at_the_fermi_level_per_eV_per_atom": 0.48, "mean_states_per_eV_per_atom_in_ranges_from_the_fermi_level": {"−1.5 to 0 eV": 0.92, "−0.3 to 0 eV": 0.59, "0 to 0.3 eV": 0.41, "0 to 1.5 eV": 0.57}, "shares_at_the_fermi_level_percent": {"W 5d": 43, "Rh 4d": 41, "the rest": 15}, "states_at_the_fermi_level_per_eV_per_atom_of_its_element": {"W 5d": 0.63, "Rh 4d": 0.4, "Zn 3d": 0.013}}, "structure": {"cell": {"a": 2.781, "c": 11.019}, "sites": [["W", "2g", 0, 0, 0.1755], ["Rh", "1c", 0.5, 0.5, 0], ["Rh", "2h", 0.5, 0.5, 0.3413], ["Zn", "1b", 0, 0, 0.5]], "relaxed_in": "r²SCAN", "starting_structure": "a calculated one from the Alexandria database"}, "ground_state": {"method": "r²SCAN", "program": "our DFT code", "energy_above_hull_meV_per_atom": 19, "magnetic_order": "none"}, "notes_on_the_results": {"notes": ["Within 1.5 eV of the Fermi level the density of states, per eV and atom and averaged over about 0.1 eV, is highest (1.38) at −1.45 eV. Within 1.5 eV of the Fermi level it is lowest (0.32) at +0.45 eV."]}, "run_times": {"this_property": ["Our DFT code, r²SCAN single point with density of states (6 atoms, 676 k-points, 3,456-point k-mesh for the density of states): 37 s on 4 vCPUs (AMD EPYC)."]}}